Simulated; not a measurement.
{"property": "core-level binding energies and their shifts (XPS)", "surface": "hydroxylated α-Al₂O₃(0001), with 15.3 bridging OH per nm²", "species": "TiI4 (titanium tetraiodide), adsorbed whole. Its Ti is bonded to 3 O of the surface. It accepts 7 hydrogen bonds.", "structure_from": "r²SCAN+rVV10 in our DFT code relaxed it, after a search with a learned potential. It's the lowest structure found in which the adsorbate stays whole, and its reactions, which may lead lower, weren't searched for. In that functional it lies at -1.63 eV from the clean slab and the free adsorbate.", "series": ["Core levels after adsorption of compounds of Ti on hydroxylated α-Al₂O₃(0001), with 15.3 bridging OH per nm², changing the ligands", "Core levels after adsorption of the compounds MI4 on hydroxylated α-Al₂O₃(0001), with 15.3 bridging OH per nm², changing the central atom M", "Core levels after adsorption of TiI4 on hydroxylated crystalline oxides, changing the oxide", "Core levels after adsorption of TiI4 on the metals, nitrides and oxides that meet in selective deposition, changing the surface", "Core levels after adsorption of TiI4 on α-Al₂O₃(0001), changing how the surface is ended"], "slab": "The slab was cut from the bulk crystal, with 4 Al–O₃–Al layers, of which the lowest is held. Each outer Al was replaced by three H. Its back is bare and relaxed. Here its cell has 49 Al, 84 O, 21 H, Ti and 4 I in all, on 1.37 nm², which makes 0.73 of the added species per nm².", "definition": "A binding energy is the energy that takes one electron out of that atom's core shell, with the other electrons relaxed and the nuclei held, as in the main line of an X-ray photoelectron spectrum (XPS). It counts from the clean face's vacuum level, with the substrate's own lines held where they are on the clean face, as spectra are aligned in practice. A measured spectrum counts from the sample's Fermi level, and so lies several eV lower, so it's the distances between the lines here, the substrate's included, that compare with one. A shift is this line less the other, so that a positive one is a higher binding energy. Its initial-state part is the change in the depth of the shell's Kohn–Sham level without a hole, and its final-state part is the rest, which is negative where the hole is better screened. Satellites, multiplets and vibrations are left out.", "method": "Plane-wave PAW DFT in VASP 6.6.1, in r²SCAN, HSE06 and PBEsol, all on that one structure, with a cutoff of 450 eV, real-space projectors, Gaussian smearing of 0.05 eV, the Γ point, and the Coulomb kernel cut off across the vacuum. The PAW files are Al_GW, O, H, Ti_sv and I. Each energy is the difference of two self-consistent total energies, with and without the hole (ΔSCF). The hole is spherical and has no spin, and the rest of the core is frozen. The runs have no spin. The electron leaves the slab. Our own classical correction turns the thin slab, with a hole in every cell, into a thick solid with one hole. It treats the hole as a charge in a layered dielectric (after Komsa and Pasquarello, Phys. Rev. Lett. 110, 095505, 2013), whose permittivity is the slab's own answer to a field in r²SCAN. With a hole the bands' fillings are held, with few or no empty bands, so VASP's warnings of too few bands and of their order are expected. The energy is minimised until a step gains under 3 meV, or for at most 16 steps (twice, if those still gain over 30), in PBEsol from the ground state's orbitals, and then in each other functional from the last one's. That aims at the state which grows out of the ground state, though where the hole pulls an empty level down, electrons can drift into it. Charges are Bader's, from critic2, and count the hole's own. They're only a rough guide to a shift, since a hole makes its atom's basin swell, and the border between two atoms of one element moves easily. So a species' gain of Bader electrons overstates what the hole draws from the slab, most of all where its atom is bonded to the surface. A bond here is a distance within about 0.4 Å of the sum of two covalent radii.", "scale": "The calculation gives only differences, so each functional is made to match one measured line of each element, which no shift depends on: Ti 2p3/2 at 453.8 eV from the Fermi level in titanium (as given by the X-Ray Data Booklet), with HSE06 made to match r²SCAN on TiCl4 gas instead; I 3d5/2 at 627.56 eV in HI gas (as given by Beach, 1985); O 1s at 539.9 eV in H2O gas (as given by Ozaki et al., 2016); Al 2p3/2 at 72.7 eV from the Fermi level in aluminium (as given by Preobrajenski et al., 2021), with HSE06 made to match r²SCAN on AlCl3 gas instead. ", "known_errors": "Our lab check was on OH, water and small molecules on oxides, half of them on TiO₂. r²SCAN missed 14 measured shifts between two lines of one element in one sample by 0.30 eV on average, or 11% of their mean size (HSE06 by 0.31 eV and PBEsol by 0.29 eV), and by 1.1 at most, and had the right sign in 14 of the 14 of 0.2 eV or more. It missed 4 distances between lines of unlike elements by 0.34 eV on average, or 0.16% (HSE06 by 0.26 eV and PBEsol by 0.53 eV), and by 0.5 at most. That met our own marks. It had no case like this one, with such a species on this sort of substrate, so these values' errors may be larger. A transition metal's own line in a compound is less sure: r²SCAN missed 6 measured shifts of Ti, Cr, Fe and Co between gases by 0.45 eV on average, or 18% (HSE06 by 0.30 eV). The scale of Ti and Al is set in a metallic crystal, and carries over to other materials less well. On such scales r²SCAN's binding energies of gases were off from measurements by -0.1 to +0.1 eV for Sn, -1.2 to -0.3 eV for Ti, -1.1 to -0.3 eV for Cr, +0.3 to +0.4 eV for Fe and +0.2 to +0.9 eV for Co (at most 0.3%), and no other element was tested. A distance between such a line and another element's has that error too, and shifts between like compounds should be surer. On the molecules by which we chose the PAW files, r²SCAN's shifts differed on average from those of all-electron PySCF, whose whole core relaxes, by 0.09 eV for Ti (3%; 3 molecules; 0.10 eV in the final-state part alone), 0.05 eV for I (1%; 3 molecules; 0.32 eV in the final-state part alone), 0.03 eV for O (2%; 8 molecules; 0.05 eV in the final-state part alone) and 0.15 eV for Al (6%; 6 molecules; 0.09 eV in the final-state part alone). In tests on a few insulators and semiconductors, a line moved by 0.03 eV on average and 0.16 at most with the holes twice as far apart, at the same coverage (21 holes, in PBEsol); by 0.03 eV on average and 0.10 at most with a thicker slab (9 holes, in PBEsol); by 0.01 eV on average and 0.08 at most with a finer k-mesh (15 holes, in PBEsol); by 0.03 eV on average and 0.13 at most with a cutoff of 600 eV and exact projectors (9 holes, in r²SCAN). Between our thin slabs of one compound, the distance of the substrate's own lines from each other varies by up to about 0.4 eV (0.7 in SrTiO₃). No shift of a surface species from a free molecule was checked against measurements, and such a one also has the error of the face's vacuum level. The lines are for this coverage, and include the field of the species in the other cells. In three PBEsol tests outside metals, a quarter of the coverage moved a line by 0.14 to 0.37 eV, or 14 to 27% of the species' change to the vacuum level. A line also depends on its structure: bonds 0.02 Å shorter moved one molecule's Hf 4f by 0.22 eV.", "substrate": {"about": "Its own lines are of a hole on one atom near the clean slab's middle, which is only 4 Å under its outermost atoms, moved by their initial-state shifts to the mean of that element's atoms there.", "binding_energy_eV": {"Al 2p3/2": {"r²SCAN": 77.52, "HSE06": 77.42, "PBEsol": 77.28}, "O 1s": {"r²SCAN": 534.24, "HSE06": 534.16, "PBEsol": 534.34}}, "standard_deviation_of_those_atoms'_levels_in_r²SCAN_eV": {"Al": 0.13, "O": 0.04}, "electronic_permittivity_in_the_slab's_middle_in_r²SCAN": 3.1, "change_of_the_vacuum_level_from_the_clean_face's_in_r²SCAN_eV": 1.92}, "lines": [{"line": "Ti 2p3/2", "atom": "Ti1", "which_is": "Ti in TiI4, bonded to 4 I, and to 3 O of the surface", "atoms_like_it_with_itself": 1, "bond_lengths_ang": {"I": [2.75, 2.84, 2.88, 2.9], "surface O": [2.14, 2.18, 2.23]}, "height_over_the_clean_face's_outermost_heavy_atom_ang": 1.7, "doubt": "Its energy was slow to settle, probably as electrons drifted into a level that the hole pulls down. So every functional's value may include some or all of that transfer, and a measured line may be split, or lie higher. ", "binding_energy_eV": {"r²SCAN": 461.3, "HSE06": 461.27, "PBEsol": 460.97}, "shifts": [{"from": "free TiI4's Ti bonded to 4 I", "eV": {"r²SCAN": -1.84, "HSE06": -1.81, "PBEsol": -1.84}, "initial-state_part_in_r²SCAN_eV": -0.66, "final-state_part_in_r²SCAN_eV": -1.18}], "in_r²SCAN": {"bader_charge_without_and_with_the_hole_e": [1.92, 1.59], "species'_gain_of_bader_electrons_with_the_hole": 0.35, "correction_for_the_hole's_images_already_included_eV": 2.47}}, {"line": "I 3d5/2", "atom": "I2", "which_is": "I in TiI4, bonded to Ti", "atoms_like_it_with_itself": 4, "bond_lengths_ang": {"Ti": [2.84]}, "hydrogen_bonds": ["accepted from O, 2.60 Å from the H", "accepted from O, 2.70 Å from the H"], "height_over_the_clean_face's_outermost_heavy_atom_ang": 2.9, "binding_energy_eV": {"r²SCAN": 622.82, "HSE06": 622.86, "PBEsol": 622.93}, "shifts": [{"from": "free TiI4's I bonded to Ti", "eV": {"r²SCAN": -3.33, "HSE06": -3.34, "PBEsol": -3.25}, "initial-state_part_in_r²SCAN_eV": -2.41, "final-state_part_in_r²SCAN_eV": -0.92}], "in_r²SCAN": {"bader_charge_without_and_with_the_hole_e": [-0.49, 0.07], "species'_gain_of_bader_electrons_with_the_hole": 0.2, "range_of_the_like_atoms'_initial-state_shifts_from_this_one_eV": [-0.03, 0.11], "correction_for_the_hole's_images_already_included_eV": 2.5}}, {"line": "O 1s", "atom": "O3", "which_is": "surface O bonded to H and 2 Al, and to Ti of the species", "atoms_like_it_with_itself": 3, "bond_lengths_ang": {"H": [0.99], "Al": [1.92, 2.0], "species Ti": [2.18]}, "hydrogen_bonds": ["donated to O, 2.11 Å from the H", "donated to O, 2.02 Å from the H"], "height_over_the_clean_face's_outermost_heavy_atom_ang": 0.0, "binding_energy_eV": {"r²SCAN": 535.96, "HSE06": 535.93, "PBEsol": 535.93}, "shifts": [{"from": "the substrate's own line", "eV": {"r²SCAN": 1.72, "HSE06": 1.77, "PBEsol": 1.59}, "initial-state_part_in_r²SCAN_eV": 1.67, "final-state_part_in_r²SCAN_eV": 0.05}], "in_r²SCAN": {"bader_charge_without_and_with_the_hole_e": [-1.47, -0.94], "range_of_the_like_atoms'_initial-state_shifts_from_this_one_eV": [-0.09, 0.14], "correction_for_the_hole's_images_already_included_eV": 2.31}}], "agreement_of_the_functionals": {"shifts_whose_sign_they_agree_on": 3, "shifts_whose_sign_they_disagree_on": 0, "their_mean_span": "0.11 eV, or 5% of the shifts' mean size"}, "clean_face's_top_atoms'_binding_energies_in_r²SCAN_eV": ["O bonded to H and 2 Al, 0.0 Å deep: 535.89", "O bonded to 4 Al, 2.2 Å deep: 534.48"], "structure": {"about": "In Å, with z along the outward normal. The atoms with lines are numbered, and the rest of the species and the slab's nearest atoms follow.", "cell_ang": [[12.576, 0.0, 0.0], [-6.288, 10.891, 0.0], [0.0, 0.0, 20.0]], "atoms": ["Ti1 0.00 0.00 0.00", "I2 1.72 -1.87 1.26", "O3 1.38 -0.38 -1.64", "I -1.85 -1.80 1.26", "I -1.92 1.81 1.21", "I 1.69 1.73 1.31", "H 2.15 0.23 -1.62", "Al 1.84 -1.97 -2.60", "Al 0.04 0.11 -3.06", "O -1.04 -0.83 -1.67", "O -0.20 1.49 -1.64", "H 2.61 2.31 -0.86", "H -3.08 1.15 -0.82", "H 0.93 -3.21 -0.82", "H -3.50 -1.66 -0.78", "H -0.91 -1.81 -1.67", "O 0.45 -1.49 -3.84", "H -2.21 -3.46 -0.79", "H 3.43 -2.24 -0.80", "H -1.10 1.88 -1.63", "O 1.22 1.25 -3.86", "O 2.94 -1.00 -3.82", "O 0.67 -3.04 -1.74", "O 2.48 2.21 -1.81", "O 3.36 -2.41 -1.74", "H -1.84 3.86 -0.81", "O 4.26 0.04 -1.72", "H 4.49 -0.18 -0.81", "Al 0.94 2.71 -2.58", "O -3.01 1.10 -1.78"]}, "run_times": ["the ground state of a slab in VASP, in PBEsol and then r²SCAN and then HSE06, with its answer to a field (159 atoms): 1,325 s on 16 vCPUs (AMD EPYC).", "a core hole of a slab in VASP, in PBEsol and then r²SCAN and then HSE06, 3 runs (159 atoms): 887 to 2,943 s each on 16 vCPUs (AMD EPYC)."]}